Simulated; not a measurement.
{"step": "PH3* → PH2* + H*", "face": "CoAl(110)", "about": "Part of a network of reactions for the thermal atomic layer deposition of CoAl on itself. The slab was cut from the crystal at rev-vdW-DF2's lattice (a = 2.839 Å), and is 6.2 Å thick, with its lowest 50% of atoms held and Al and Co outermost. It's the face that NiAl and RhAl have lowest in rev-vdW-DF2, and its surface energy is 5% above that of CoAl's own lowest, (210), at the middle of the film's range of chemical potentials. In rev-vdW-DF2's tests of this slab with Cl, CO and an adatom, a finer k-mesh than the energies' moved an energy of adsorption by up to 0.02 eV (0.8%), a wider cell (where the site was the same) by 0.006 eV (0.3%), and more held layers by 0.04 eV (1.9%), where the percentages are of those energies' mean size. The clean slab has no moment in rev-vdW-DF2, but r²SCAN+rVV10 has a magnetic state that is 41 meV an atom lower, which isn't used.", "method": "Plane-wave PAW DFT in our DFT code. rev-vdW-DF2 made the structures and vibrations, from starts that learned potentials proposed, and r²SCAN+rVV10, optB88-vdW and RPBE are single points on those structures. optB88-vdW is close kin to rev-vdW-DF2, so their agreement shows little, and RPBE has no dispersion, so it binds large fragments too weakly. A star marks what is adsorbed. Each fragment is alone in its cell on a clean face, where a film that grows is crowded and rough. Energies are electronic, with no zero-point energy unless they say so. The slab is Al32Co32, with its lowest 32 atoms held, in a cell of 0.91 nm² by 22.5 Å, with a dipole correction. Its k-mesh is 2×2 shifted for structures and 3×3 shifted for energies, which are extrapolated from a Gaussian smearing of 0.2 eV. Each energy had a search for lower electronic states. rev-vdW-DF2's also tested for a magnet, and the other methods have spin only where it found one. Wavenumbers are with the slab held still, so by the reduced mass the stretch of a bond to one of its atoms is too low, by up to about half where that atom is much the lighter. Reactants and products are each at their lowest found, and apart, from runs that aren't among those timed here. Free molecules and solids were relaxed in rev-vdW-DF2 too, in cells and meshes of their own, and each method has one cutoff for them and the slab. Atoms count as bonded within 1.22 times the sum of their covalent radii plus 0.1 Å, and hollows of different stacking aren't told apart.", "search": "The learned potential PET-MAD began 18 scans and 40 guesses with the bonds half made, and refined the lowest, which it also tried at 24 other places. Another learned potential climbed from 32 copies of the lowest tops. DFT tried 1 of the lowest paths, and a lower one may exist. Moves between sites and conformers are taken to be faster than the step. One calculator jumped between all these structures, which is the likely cause of any warning on its trajectory's energy.", "known_errors": ["Against 15 barriers of small molecules on Ru, Rh, Ir and NiAl, derived from measurements (three are those of functionals that match molecular beams, one of them RPBE), the mean absolute error was 0.41 eV (46% of the mean size) in rev-vdW-DF2, 0.50 (55%) in r²SCAN+rVV10, 0.35 (39%) in optB88-vdW and 0.16 (18%) in RPBE. On average rev-vdW-DF2 put the 7 from the gas 0.56 eV (77%) too low, the 5 splittings on the surface 0.29 eV (31%) too low and the 3 recombinations 0.28 eV (22%) too high. In rev-vdW-DF2, 29 differences between them of over 0.2 eV (0.87 on average) were 58% off, and 86% had the right sign. So rev-vdW-DF2 missed our pass mark (0.2 eV and 25%, with differences under 50% off and 85% right in sign). RPBE met it. Trends between faces are barely tested. No measured case had a halogen, a precursor or a large ligand, or was on Mo or a silicide.", "A random 162 steps were searched again on PET-MAD alone, about three times as hard and from another seed. In rev-vdW-DF2 its top was over 0.1 eV lower (about 14% of a typical barrier) in 24, and that much higher in 11. Only 10 of the lower ones were converged saddles that lead to the products, and those were at most 0.5 eV lower.", "As a test of the program alone, VASP made r²SCAN+rVV10 single points on the same structures for 1099 steps of smaller fragments without spin. Its barriers differed from our DFT code's by a mean 0.004 eV (0.6% of their mean size), and by at most 0.03."], "outcome": "The top is a saddle that was converged on DFT's forces, with a negative curvature along its mode. DFT relaxations from its two sides gave the structures before and after it. Those could stop at 0.05 eV/Å, so either may be a shelf and no true minimum. The saddle's mode hardly changes the reacting P–H distance, so it's mainly another motion, such as a turn, a slide or an approach to the slab.", "top_above_the_reactants_eV": {"rev-vdW-DF2": 0.07, "r²SCAN+rVV10": 0.05, "optB88-vdW": 0.1, "RPBE": 0.11, "range": "0.06 eV, of values near zero (0.05 eV without RPBE)"}, "top_above_the_free_molecule_eV": {"rev-vdW-DF2": -1.6, "r²SCAN+rVV10": -1.88, "optB88-vdW": -1.52, "RPBE": -1.05, "range": "0.83 eV, 55% of their mean size (0.36 eV without RPBE)", "signs": "agree"}, "reaction_energy_eV": {"rev-vdW-DF2": -1.1, "r²SCAN+rVV10": -1.23, "optB88-vdW": -0.99, "RPBE": -0.97, "range": "0.26 eV, 24% of their mean size (0.24 eV without RPBE)", "signs": "agree"}, "rates": {"about": "By transition-state theory, at kT/h over the highest in free energy of the top and the two sides, with no tunnelling, diffusion or count of equivalent paths. Where two fragments meet, a constant is per site, and is to be multiplied by both coverages. The adsorbate's atoms vibrate harmonically on a rigid slab, with imaginary modes and those under 50 cm⁻¹ raised to that, which understates the entropy of what is loosely bound.", "°C": [200, 300, 400], "forward": {"rev-vdW-DF2_zero_point_change_to_the_top_eV": -0.02, "rev-vdW-DF2_prefactor_over_the_top_at_300_°C_per_s": "6.2e+11", "log10_rate_constant_per_s": {"rev-vdW-DF2": [11.2, 11.3, 11.4], "r²SCAN+rVV10": [11.5, 11.5, 11.6], "optB88-vdW": [10.9, 11.1, 11.2], "RPBE": [10.8, 11.0, 11.1], "range": [0.7, 0.5, 0.5], "range_without_RPBE": [0.6, 0.4, 0.4]}}, "backward": {"rev-vdW-DF2_zero_point_change_to_the_top_eV": 0.07, "rev-vdW-DF2_prefactor_over_the_top_at_300_°C_per_s": "6.8e+12", "log10_rate_constant_per_s": {"rev-vdW-DF2": [-0.3, 2.0, 3.6], "r²SCAN+rVV10": [-1.6, 1.0, 2.7], "optB88-vdW": [0.5, 2.7, 4.2], "RPBE": [0.6, 2.7, 4.2], "range": [2.2, 1.7, 1.5], "range_without_RPBE": [2.1, 1.7, 1.5]}}, "from_the_gas": {"about": "Of an ideal gas that is trapped at every collision, and then either leaves or takes this step, on 15 sites a nm².", "collisions_per_site_and_s_at_10_Pa": [14000.0, 13000.0, 12000.0], "log10_chance_per_collision": {"rev-vdW-DF2": [0.0, 0.0, 0.0], "r²SCAN+rVV10": [0.0, 0.0, 0.0], "optB88-vdW": [0.0, 0.0, 0.0], "RPBE": [0.0, 0.0, 0.0], "range": [0.0, 0.0, 0.0], "range_without_RPBE": [0.0, 0.0, 0.0]}}}, "in_rev-vdW-DF2": {"apart": {"PH3*": "P to 1 Co", "H*": "H to 2 Co", "PH2*": "P to 2 Al and 2 Co"}, "along_the_path": {"before": {"eV_against_the_top_on_the_structures_mesh": -0.09, "parting_P1–H4_Å": 1.43, "bonded": "P to 1 Co"}, "top": {"eV_against_the_top_on_the_structures_mesh": 0.0, "parting_P1–H4_Å": 1.44, "bonded": "P to 1 Co"}, "after": {"eV_against_the_top_on_the_structures_mesh": -1.05, "parting_P1–H4_Å": 3.0, "bonded": "P to 2 Al and 2 Co; H to 2 Co"}}, "at_the_top": {"bonds_to_the_slab_Å": {"P1–Co(s)": [2.13]}, "own_bonds_Å": {"P1–H2": 1.43, "P1–H3": 1.43, "P1–H4": 1.44}, "bader_charge_e": -0.01, "bader_charges_e": {"P1": 1.34, "H2": -0.45, "H3": -0.45, "H4": -0.45}, "work_function_eV": {"clean": 5.0, "with_it": 4.48}, "d_band_centre_of_the_bonded_atoms_when_clean_eV": -0.72, "largest_move_of_a_slab_atom_Å": 0.16, "wavenumbers_cm-1": "83i 110 202 295 472 557 992 1045 1057 2154 2259 2262", "structure_Å": "P1 0.00 0.00 1.95; H2 1.07 -0.36 2.83; H3 -0.69 0.89 2.83; H4 -0.82 -1.15 2.24; Co(s) 0.39 0.55 -0.07"}}, "notes": ["No barrier was sought between the gas and its adsorbed state."], "run_times": ["a search for a fragment's poses with the learned potential PET-MAD (68 atoms): 116 s on 16 vCPUs (Intel Xeon).", "a search for a step's saddles with the learned potential PET-MAD (68 atoms): 1,033 s on 16 vCPUs (Intel Xeon).", "rev-vdW-DF2 search for a saddle and its ends in our DFT code, with the learned potential PET-MAD choosing the steps (68 atoms): 226 s on 16 vCPUs (AMD EPYC).", "rev-vdW-DF2 relaxation of a slab in our DFT code (64 atoms): 17 s on 16 vCPUs (AMD EPYC).", "rev-vdW-DF2 single point on a slab in our DFT code, with a search for lower electronic states, 3 runs (64 to 68 atoms): 11 to 248 s each on 16 vCPUs (AMD EPYC).", "r²SCAN+rVV10 single point on a slab in our DFT code, with a search for lower electronic states, 2 runs (64 to 68 atoms): 62 to 75 s each on 16 vCPUs (AMD EPYC).", "optB88-vdW single point on a slab in our DFT code, with a search for lower electronic states, 2 runs (64 to 68 atoms): 22 to 23 s each on 16 vCPUs (AMD EPYC).", "RPBE single point on a slab in our DFT code, with a search for lower electronic states, 2 runs (64 to 68 atoms): 15 to 19 s each on 16 vCPUs (AMD EPYC).", "searches for saddles and their ends with a learned potential, and not DFT (68 atoms): 21 s on one shared H100.", "rev-vdW-DF2 force constants of an adsorbate by finite differences in our DFT code (68 atoms): 194 s on 16 vCPUs (AMD EPYC)."]}